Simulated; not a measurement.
{"formula": "La2RhPtIn4", "space_group": "Amm2", "property": "relaxed structure and formation energy", "method": {"name": "r²SCAN", "program": "dft", "known_error": "On alloys and other crystals with few anions or none in our tests, it missed measured formation enthalpies by 0.05 eV per atom and volumes by 1.5% on average. Its competing phases and elements may have used any of our builds. Put on one zero, their energies agreed within 0.13 meV per atom in nine of ten, but about one magnetic run in fifty ended in another state."}, "notes": ["A learned potential took the relaxation's first steps, and DFT finished it. No distortion of lower symmetry was looked for, except any that an order of spins or orbitals brings, so the crystal may be unstable against one.", "The values with spin–orbit coupling rest on a further run, with no atom moved. All the others leave it out.", "The hull is built from a list of measured and predicted phases of these elements, in the same method. Most of those were relaxed by a learned potential and then loosely by DFT, which in a few left the potential's cell as it was.", "In our tests the cohesive energies of 22 transition metals missed by 0.4 eV per atom on average, and a compound carries its elements' errors in proportion.", "The states at the Fermi level are averaged over about 0.1 eV.", "A label such as La1 counts that element's sites, in the structure's order.", "The formation energy is relative to double hcp La, fcc Rh, fcc Pt and tetragonal In.", "Our list of phases has no other structure of this formula, so none was compared."], "values": {"formation_energy_eV_per_atom": -0.826, "energy_above_hull_meV_per_atom": 16, "cohesive_energy_eV_per_atom": 4.4, "band_gap_eV": 0.0, "states_at_fermi_level_per_eV_per_atom": 0.55, "unenhanced_sommerfeld_coefficient_mJ_per_K2_per_mol_of_atoms": 1.31, "density_g_per_cm3": 9.13, "volume_Å3_per_atom": 23.54, "magnetic_order": "none", "formation_energy_with_spin_orbit_eV_per_atom": -0.823, "band_gap_with_spin_orbit_eV": 0.0, "states_at_fermi_level_with_spin_orbit_per_eV_per_atom": 0.55, "dimensions_of_bonding": 3, "is_polar": true, "nearest_neighbours_Å": {"La–Rh": 2.79, "Pt–In": 2.8, "Rh–In": 2.82, "La–Pt": 2.98}, "neighbours": {"La1": "3 Rh (1 at 2.79 and 2 at 3.35 Å) and 10 In (4 at 3.39, 2 at 3.41 and 4 at 3.53 Å)", "La2": "3 Pt (1 at 2.98 and 2 at 3.22 Å) and 10 In (2 at 3.37, 4 at 3.40 and 4 at 3.59 Å)", "Rh": "3 La (1 at 2.79 and 2 at 3.35 Å) and 6 In (4 at 2.82 and 2 at 2.83 Å)", "Pt": "6 In (2 at 2.80 and 4 at 2.87 Å) and 3 La (1 at 2.98 and 2 at 3.22 Å)", "In1": "1 Pt at 2.80 Å, 2 Rh at 2.82 Å, 4 In (1 at 3.09, 1 at 3.17 and 2 at 3.26 Å) and 5 La (2 at 3.40, 1 at 3.41 and 2 at 3.53 Å)", "In2": "1 Rh at 2.83 Å, 2 Pt at 2.87 Å, 4 In (1 at 3.16, 1 at 3.17 and 2 at 3.26 Å) and 5 La (1 at 3.37, 2 at 3.39 and 2 at 3.59 Å)"}, "lowest_mixture_of_other_formulas": [{"formula": "LaPtIn", "space_group": "P-62m", "share_of_atoms": 0.375, "formation_energy_eV_per_atom": -1.104, "structure_is_from": "the Materials Project"}, {"formula": "LaRhIn4", "space_group": "Cmcm", "share_of_atoms": 0.375, "formation_energy_eV_per_atom": -0.627, "structure_is_from": "Alexandria"}, {"formula": "LaRhIn2", "space_group": "Cmcm", "share_of_atoms": 0.25, "formation_energy_eV_per_atom": -0.772, "structure_is_from": "the Materials Project"}], "energy_above_that_mixture_meV_per_atom": 16}, "structure": {"cell": {"a": 7.845, "b": 4.576, "c": 10.491}, "sites": [["La", "2a", 0, 0, 0], ["La", "2b", 0.5, 0, 0.1341], ["Rh", "2a", 0, 0, 0.2662], ["Pt", "2b", 0.5, 0, 0.8499], ["In", "4c", 0.1967, 0, 0.71], ["In", "4c", 0.2983, 0, 0.4174]], "relaxed_in": "r²SCAN", "before_relaxation": {"source": "a calculated one from the Open Quantum Materials Database", "space_group": "Amm2", "cell": {"a": 8.011, "b": 4.549, "c": 10.441}, "sites": [["La", "2a", 0, 0, 0], ["La", "2b", 0.5, 0, 0.1331], ["Rh", "2a", 0, 0, 0.2723], ["Pt", "2b", 0.5, 0, 0.8469], ["In", "4c", 0.1968, 0, 0.7093], ["In", "4c", 0.2976, 0, 0.4187]]}}, "notes_on_the_results": {"notes": ["No lower state came from starting with parallel or opposed spins."]}, "run_times": {"relaxation_and_ground_state": ["The learned potential PET-MAD, first guess at the structure, which DFT may not use (8 atoms): 16 s on 4 vCPUs (AMD EPYC).", "r²SCAN single point, 7 runs (8 atoms): from 14 s (192 k-points, light settings) to 34 s (540 k-points) on 4 vCPUs (AMD EPYC), summing to 3.1 min.", "r²SCAN single point, 4 runs (16 atoms, 96 k-points, spin-polarised, light settings): 16 to 24 s each on 16 vCPUs (AMD EPYC), summing to 83 s.", "r²SCAN relaxation, 2 runs (8 atoms): 15 s (540 k-points, 5 steps) and 18 s (240 k-points, 7 steps) on 16 vCPUs (AMD EPYC).", "r²SCAN single point with band energies (8 atoms, 240 k-points, bands at 244 k-points): 18 s on 16 vCPUs (AMD EPYC).", "r²SCAN single point with density of states (8 atoms, 108 k-points, 864-point k-mesh for the density of states): 28 s on 4 vCPUs (AMD EPYC).", "r²SCAN+SOC single point with density of states (8 atoms, 108 k-points, 864-point k-mesh for the density of states): 41 s on 16 vCPUs (AMD EPYC).", "Together these used 62 vCPU-minutes."]}}